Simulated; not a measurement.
{"material": "amorphous SiO₂/largely crystalline HfO₂ with an oxide layer of 50% Mg and 50% Y", "family": "dipole layers between amorphous silica and largely crystalline hafnia", "design": {"dopant": "Mg", "codopant": "Y", "share": 50}, "added_cations_1e14_per_cm2": {"Mg": 3.63, "Y": 3.63}, "method": "Learned potentials made this structure. NEP89 quenched the two films, and PET-MAD relaxed them, and then, with every mass set to 25 u, melted the middle of the stack at 5000 K, held it at 3200 K for 4.5 ps, cooled it to 1400 K in 9 ps and then to 100 K, and relaxed it. r²SCAN at 500 eV (PAW, Γ point, dipole correction) then relaxed it for up to 12 steps, towards 0.12 eV/Å. Atoms tagged 0 stayed where the potentials put them, and those tagged 2 moved as one body. The undoped stacks' and crystalline oxides' values were calculated beforehand in the DFT code, with the same PAW files. A threshold shift is the vacuum step of a blank, which is the same stack with a layer of HfO₂, less this stack's.", "check_against_measurements": "This method missed its check: for six elements, differences between mean shifts were 0.32 V off, where 0.25 was allowed and predicting no change gives 0.44. That supports a large change's direction, and not its size. The other quantities are unchecked. Measured with Y alone, in other stacks: −0.14 V for 0.1 nm of its oxide, and −0.22 V for 0.7 nm (Zheng et al., IEEE Transactions on Electron Devices, 2022).", "limits": "There is no silicon channel, gate metal or fixed charge, and the layer was put at the interface by hand. The potentials have no explicit long-range electrostatics. PET-MAD's energies favour large dipoles more than r²SCAN's do, so it probably exaggerates differences between layers. The slab's free faces can set its gap. The melt's height is fixed by an assumed volume for each oxide, which the added thickness mostly repeats.", "note": "This is one small glass. Its step scatters from glass to glass by 0.6 to 1.2 V, depending on the layer, so only the mean of many is a prediction. A state's shares are as the DFT code divides it among the atoms, and another division would give other shares.", "zero_of_the_shifts": "The blank only adds HfO₂ to HfO₂, which should shift nothing, yet its vacuum step lies 0.26 ± 0.05 V from that of the stack with no layer, for an unknown cause. So the zero of these shifts is unsure by about that much, and those from the blank were mostly more negative than the measured ones.", "threshold_shift_of_all_cells_V": {"mean": -0.422, "standard_error": 0.072, "cells": 128, "mean_from_the_stack_with_no_layer": -0.158}, "r2SCAN": {"vacuum_step_hafnia_less_silica_eV": -0.013, "slab_gap_eV": 3.957, "highest_filled_state_shares": {"O": 0.95, "Si": 0.0, "Hf": 0.05, "Y": 0.0, "Mg": 0.0}, "lowest_empty_state_shares": {"O": 0.69, "Si": 0.2, "Hf": 0.02, "Y": 0.03, "Mg": 0.06}, "threshold_shift_V": -1.449, "largest_force_left_eV_per_angstrom": 0.055, "dopants": {"Mg": {"effective_coordination_number": 4.0, "oxygen_bond_angstrom": 2.009, "share_of_its_oxygens_on_Si": 0.53, "share_of_its_oxygens_on_Hf": 0.47}, "Y": {"effective_coordination_number": 5.53, "oxygen_bond_angstrom": 2.27, "share_of_its_oxygens_on_Si": 0.65, "share_of_its_oxygens_on_Hf": 0.53}}, "Si_O_Si_bridges": 40, "oxygens_on_one_Si": 16, "O_O_bonds": 0}, "structure_from_the_learned_potentials": {"cell_angstrom": [10.5, 10.5, 29.0], "elements": "O Si O O O O O O O O O O O Si Si Si O O Si Si O O O O Si Si O Si Si O Si O Si O O O O Si O Si Si O O O Si O O O O O Si O O O O O O O Si O Si O Si O O Si Si Si Si O O O Hf O O Hf Hf O O O O O O O O O O O O Hf O O O Hf O Hf O O O O O O Hf O Hf O O Hf Hf Hf O O Hf O O O Hf Hf O O O O Hf O Hf Hf O Hf O Hf O Hf O O Hf Hf O O O Hf O O O Hf O O O Y Mg Mg O O Y O O Mg Y O O O Y Mg", "tags": "011001110001000011001101111100011001001110000010100101100001111000110011111211222221112122211112112122211122112122221122112121221122211222111212111111111111111111", "positions_angstrom": [[9.02, 7.674, 6.265], [10.062, 7.74, 11.472], [3.631, 7.94, 10.519], [6.569, 7.898, 8.875], [5.704, 0.952, 7.917], [3.048, 9.196, 12.82], [10.03, 6.214, 12.203], [2.46, 1.673, 10.087], [7.184, 9.766, 6.328], [5.627, 4.313, 5.699], [6.888, 3.154, 7.584], [1.418, 3.941, 11.394], [9.786, 10.264, 6.225], [10.114, 6.482, 6.603], [3.222, 9.884, 6.546], [6.782, 3.162, 5.956], [10.18, 9.07, 12.39], [1.241, 10.313, 14.99], [4.653, 4.762, 6.965], [9.652, 3.538, 6.24], [5.805, 6.108, 10.651], [9.809, 7.42, 15.469], [3.261, 10.345, 8.098], [5.875, 2.131, 10.013], [5.522, 6.29, 12.231], [2.152, 7.974, 9.859], [1.802, 9.57, 10.018], [8.373, 8.207, 15.684], [9.175, 4.836, 8.862], [6.327, 1.685, 5.465], [5.993, 0.391, 6.393], [7.236, 10.167, 10.249], [4.168, 8.942, 11.687], [0.166, 2.249, 6.098], [3.303, 5.57, 6.541], [8.252, 9.376, 14.613], [5.41, 5.811, 7.931], [2.508, 6.942, 6.958], [4.832, 10.317, 11.141], [3.852, 3.979, 13.347], [7.77, 8.806, 9.561], [2.224, 7.022, 8.55], [3.272, 8.268, 6.465], [9.987, 6.098, 8.196], [8.67, 9.215, 6.756], [1.891, 0.118, 5.924], [8.656, 7.93, 10.636], [4.352, 3.371, 7.802], [3.723, 2.895, 12.093], [10.084, 5.055, 5.793], [0.534, 0.724, 6.628], [9.693, 4.392, 10.297], [1.067, 7.062, 6.246], [1.422, 1.541, 12.542], [6.696, 5.918, 13.278], [8.748, 9.251, 8.377], [8.274, 3.358, 5.384], [9.363, 3.619, 7.823], [5.638, 2.512, 8.39], [9.797, 3.905, 12.983], [6.189, 0.75, 10.932], [4.191, 5.45, 12.634], [10.449, 4.596, 11.689], [4.597, 10.316, 5.825], [0.81, 0.624, 8.257], [6.348, 6.304, 9.131], [2.242, 2.484, 11.523], [2.333, 10.149, 16.198], [2.168, 0.381, 9.147], [7.698, 5.417, 9.126], [5.188, 7.922, 12.536], [0.896, 7.37, 10.641], [0.198, 2.425, 18.31], [7.429, 1.453, 16.307], [5.408, 3.035, 17.977], [1.944, 0.714, 23.183], [2.093, 4.97, 19.48], [0.185, 9.021, 19.953], [3.694, 7.112, 23.615], [3.693, 9.919, 23.556], [7.192, 9.921, 23.563], [7.195, 1.863, 23.614], [3.694, 4.67, 23.561], [5.402, 8.422, 17.921], [7.189, 3.448, 19.928], [4.05, 0.572, 19.086], [8.934, 4.717, 21.607], [0.286, 2.022, 16.393], [8.943, 7.438, 21.8], [8.943, 0.716, 23.186], [5.442, 9.965, 21.602], [1.982, 3.68, 17.955], [1.674, 1.329, 19.113], [3.467, 2.171, 18.14], [9.301, 0.947, 18.383], [1.944, 5.964, 23.188], [8.803, 6.244, 17.822], [6.881, 0.57, 19.258], [8.933, 9.965, 21.602], [3.818, 5.958, 19.056], [7.192, 4.672, 23.569], [5.443, 4.716, 21.606], [5.445, 0.715, 23.187], [2.068, 6.662, 17.182], [5.46, 4.631, 19.359], [3.576, 8.717, 19.972], [3.694, 1.86, 23.613], [0.195, 3.301, 22.088], [0.181, 6.225, 16.939], [1.912, 9.858, 19.465], [1.942, 4.712, 21.605], [1.499, 9.624, 17.499], [3.696, 8.55, 22.085], [1.945, 2.186, 21.796], [5.444, 7.437, 21.802], [1.941, 9.961, 21.6], [6.018, 5.365, 15.312], [8.948, 4.929, 19.477], [0.192, 9.92, 23.553], [0.195, 7.112, 23.613], [3.707, 3.51, 19.952], [0.155, 3.587, 20.028], [0.194, 8.549, 22.084], [0.343, 5.853, 19.043], [7.194, 3.306, 22.09], [7.373, 2.122, 18.198], [7.195, 7.114, 23.616], [3.695, 3.301, 22.087], [8.923, 3.542, 18.046], [7.151, 7.324, 18.198], [0.196, 1.861, 23.612], [8.943, 5.966, 23.191], [5.446, 2.188, 21.802], [7.253, 8.58, 19.854], [5.413, 9.734, 19.509], [5.445, 5.965, 23.192], [8.944, 2.189, 21.799], [0.193, 4.67, 23.559], [5.176, 3.7, 14.311], [3.958, 7.14, 17.201], [4.369, 6.567, 15.305], [1.944, 7.435, 21.798], [5.742, 5.765, 17.392], [7.194, 8.555, 22.088], [9.215, 1.361, 14.121], [6.92, 1.045, 12.356], [3.431, 8.939, 15.943], [7.219, 2.286, 14.352], [3.881, 8.122, 14.264], [8.825, 9.925, 19.584], [7.265, 7.032, 15.639], [7.662, 4.22, 15.192], [0.679, 2.805, 14.454], [7.072, 5.932, 19.656], [8.359, 8.866, 17.181], [1.329, 10.131, 13.054], [9.013, 5.606, 14.228], [0.027, 4.829, 15.601], [2.502, 3.933, 14.168], [3.09, 1.078, 16.502], [9.471, 0.331, 16.114], [8.618, 10.354, 12.965]]}, "structure_after_r2SCAN": {"cell_angstrom": [10.5, 10.5, 29.0], "elements": "O Si O O O O O O O O O O O Si Si Si O O Si Si O O O O Si Si O Si Si O Si O Si O O O O Si O Si Si O O O Si O O O O O Si O O O O O O O Si O Si O Si O O Si Si Si Si O O O Hf O O Hf Hf O O O O O O O O O O O O Hf O O O Hf O Hf O O O O O O Hf O Hf O O Hf Hf Hf O O Hf O O O Hf Hf O O O O Hf O Hf Hf O Hf O Hf O Hf O O Hf Hf O O O Hf O O O Hf O O O Y Mg Mg O O Y O O Mg Y O O O Y Mg", "tags": "011001110001000011001101111100011001001110000010100101100001111000110011111211222221112122211112112122211122112122221122112121221122211222111212111111111111111111", "positions_angstrom": [[9.02, 7.674, 6.265], [10.016, 7.693, 11.453], [3.592, 7.905, 10.513], [6.569, 7.898, 8.875], [5.704, 0.952, 7.917], [2.996, 9.174, 12.783], [9.996, 6.17, 12.176], [2.455, 1.677, 10.055], [7.184, 9.766, 6.328], [5.627, 4.313, 5.699], [6.888, 3.154, 7.584], [1.388, 3.926, 11.341], [9.786, 10.264, 6.225], [10.114, 6.482, 6.603], [3.222, 9.884, 6.546], [6.782, 3.162, 5.956], [10.117, 9.033, 12.34], [1.027, 10.197, 14.852], [4.653, 4.762, 6.965], [9.652, 3.538, 6.24], [5.754, 6.08, 10.62], [9.553, 7.265, 15.379], [3.261, 10.345, 8.098], [5.849, 2.117, 10.003], [5.44, 6.231, 12.201], [2.121, 7.964, 9.859], [1.786, 9.564, 10.005], [8.141, 8.09, 15.608], [9.175, 4.836, 8.862], [6.327, 1.685, 5.465], [5.993, 0.391, 6.393], [7.217, 10.154, 10.235], [4.133, 8.905, 11.677], [0.166, 2.249, 6.098], [3.303, 5.57, 6.541], [8.055, 9.24, 14.51], [5.41, 5.811, 7.931], [2.508, 6.942, 6.958], [4.793, 10.264, 11.088], [3.725, 3.94, 13.301], [7.762, 8.8, 9.554], [2.224, 7.022, 8.55], [3.272, 8.268, 6.465], [9.987, 6.098, 8.196], [8.67, 9.215, 6.756], [1.891, 0.118, 5.924], [8.618, 7.877, 10.604], [4.352, 3.371, 7.802], [3.66, 2.844, 12.061], [10.084, 5.055, 5.793], [0.534, 0.724, 6.628], [9.667, 4.355, 10.282], [1.067, 7.062, 6.246], [1.334, 1.502, 12.465], [6.61, 5.821, 13.223], [8.748, 9.251, 8.377], [8.274, 3.358, 5.384], [9.363, 3.619, 7.823], [5.638, 2.512, 8.39], [9.727, 3.829, 12.914], [6.138, 0.718, 10.904], [4.091, 5.402, 12.57], [10.421, 4.557, 11.673], [4.597, 10.316, 5.825], [0.81, 0.624, 8.257], [6.348, 6.304, 9.131], [2.181, 2.463, 11.494], [2.078, 10.026, 16.089], [2.168, 0.381, 9.147], [7.698, 5.417, 9.126], [5.128, 7.864, 12.523], [0.851, 7.355, 10.612], [-0.057, 2.242, 18.233], [7.235, 1.272, 16.213], [5.15, 2.838, 17.863], [1.662, 0.493, 23.058], [1.83, 4.755, 19.395], [-0.084, 8.808, 19.809], [3.411, 6.892, 23.49], [3.411, 9.699, 23.43], [6.91, 9.7, 23.438], [6.913, 1.642, 23.488], [3.412, 4.449, 23.435], [5.161, 8.237, 17.794], [6.914, 3.244, 19.809], [3.762, 0.335, 18.91], [8.651, 4.496, 21.482], [0.069, 1.872, 16.319], [8.66, 7.217, 21.674], [8.66, 0.495, 23.06], [5.16, 9.744, 21.476], [1.724, 3.498, 17.846], [1.422, 1.154, 19.04], [3.208, 1.989, 18.041], [9.045, 0.774, 18.301], [1.662, 5.744, 23.062], [8.567, 6.091, 17.739], [6.592, 0.368, 19.129], [8.65, 9.744, 21.476], [3.543, 5.738, 18.92], [6.909, 4.451, 23.444], [5.16, 4.495, 21.481], [5.162, 0.494, 23.062], [1.794, 6.641, 17.066], [5.207, 4.426, 19.254], [3.288, 8.496, 19.82], [3.411, 1.64, 23.488], [-0.088, 3.08, 21.962], [-0.054, 6.088, 16.867], [1.638, 9.664, 19.336], [1.659, 4.491, 21.48], [1.155, 9.561, 17.352], [3.413, 8.329, 21.959], [1.662, 1.965, 21.67], [5.162, 7.216, 21.677], [1.659, 9.74, 21.475], [5.836, 5.246, 15.294], [8.688, 4.746, 19.367], [-0.091, 9.699, 23.428], [-0.088, 6.892, 23.488], [3.442, 3.301, 19.834], [-0.111, 3.415, 19.916], [-0.088, 8.328, 21.958], [0.105, 5.662, 18.934], [6.911, 3.085, 21.965], [7.126, 1.922, 18.101], [6.913, 6.893, 23.49], [3.412, 3.08, 21.962], [8.661, 3.367, 17.941], [6.906, 7.145, 18.088], [-0.087, 1.64, 23.487], [8.66, 5.746, 23.065], [5.164, 1.967, 21.676], [6.98, 8.38, 19.738], [5.135, 9.534, 19.389], [5.162, 5.745, 23.066], [8.662, 1.968, 21.674], [-0.09, 4.45, 23.433], [5.019, 3.617, 14.266], [3.708, 6.964, 17.131], [4.171, 6.437, 15.225], [1.661, 7.214, 21.672], [5.5, 5.568, 17.315], [6.911, 8.334, 21.962], [9.079, 1.274, 14.062], [6.828, 0.995, 12.333], [3.176, 8.814, 15.888], [7.065, 2.17, 14.315], [3.724, 8.028, 14.232], [8.565, 9.708, 19.449], [6.996, 6.949, 15.623], [7.487, 4.118, 15.138], [0.544, 2.699, 14.428], [6.807, 5.735, 19.538], [8.147, 8.734, 17.107], [1.252, 10.095, 12.95], [8.83, 5.471, 14.141], [-0.16, 4.692, 15.53], [2.348, 3.893, 14.074], [2.838, 0.96, 16.358], [9.313, 0.163, 16.041], [8.524, 10.275, 12.928]]}, "run_times": ["melt and quench of 2 cells with the learned potential PET-MAD, 64 runs (162 atoms): 3,751 to 5,517 s each on 4 vCPUs (AMD EPYC).", "r²SCAN relaxation, 128 runs (162 atoms): 134 to 1,151 s each on 16 vCPUs (AMD EPYC, Intel Xeon).", "HSE06 single point, 4 runs (162 atoms): 426 to 586 s each on 16 vCPUs (AMD EPYC)."]}